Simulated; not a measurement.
{"formula": "PbCuF6", "space_group": "P-1", "property": "magnetic ground state among collinear orders", "method": {"name": "r²SCAN", "program": "dft", "known_error": "On insulators without a U in our tests, it told rightly whether a magnet has a net moment or is an antiferromagnet in 124 of 135, missed measured ordered moments by 0.4 μB on average, and gave an order to 9 of 22 that really have none. Its competing phases and elements may have used any of our builds. Put on one zero, their energies agreed within 0.13 meV per atom in nine of ten, but about one magnetic run in fifty ended in another state."}, "notes": ["The moments are spins alone, and a site's is that within a sphere whose radius is about 0.4 of its atom's shortest bond.", "A label such as F2 counts that element's sites, in the structure's order.", "The values with spin–orbit coupling rest on a further run, with no atom moved and the spins started along c. All the others leave it out."], "caution": "Some of these results are doubtful; see the notes after them.", "structure": {"cell": {"a": 5.091, "b": 5.122, "c": 5.525, "alpha": 63.42, "beta": 89.66, "gamma": 62.35}, "sites": [["Pb", "1a", 0, 0, 0], ["Cu", "1f", 0.5, 0, 0.5], ["F", "2i", 0.1018, 0.5106, 0.2438], ["F", "2i", 0.2616, 0.8552, 0.7353], ["F", "2i", 0.3988, 0.8702, 0.2558]], "relaxed_in": "r²SCAN", "starting_structure": "a calculated one from the Materials Project"}, "values": {"magnetic_order": "ferromagnetic", "kind_of_order_is_decided_in_this_method": true, "net_moment_μB_per_formula_unit": 1.0, "magnetisation_T": 0.11, "site_moments_μB": {"Cu": 0.8, "F2": 0.05, "F3": 0.04}, "with_spin_orbit": {"sizes_of_spin_moments_μB": {"Cu": 0.79}, "net_spin_moment_μB_per_formula_unit": 1.0}, "without_it_on_the_same_k_points": {"sizes_of_spin_moments_μB": {"Cu": 0.8}, "net_spin_moment_μB_per_formula_unit": 1.0}, "list_of_orders": [{"order": "parallel spins", "energy_meV_per_magnetic_atom": 0}, {"order": "spins opposed in all of the Cu–Cu pairs at 5.09 Å, none at 5.12 Å and all at 5.53 Å", "energy_meV_per_magnetic_atom": 1.6}, {"order": "spins opposed in none of the Cu–Cu pairs at 5.09 Å, all at 5.12 Å and all at 5.53 Å", "energy_meV_per_magnetic_atom": 1.7}, {"order": "spins opposed in all of the Cu–Cu pairs at 5.09 Å, all at 5.12 Å and all at 5.53 Å", "energy_meV_per_magnetic_atom": 2.0}]}, "ground_state": {"method": "r²SCAN", "program": "dft", "energy_above_hull_meV_per_atom": 0}, "notes_on_the_results": {"notes": ["By their coarse meshes of k-points, the list's energies can be several meV off.", "This is the lowest state found from ten collinear starts. The list's distances and energies, per Cu, are from rougher runs with fewer k-points, on the structure relaxed from parallel spins. With the full k-points, and relaxed only where that promised a gain, the best other state lies 1.6 meV per Cu higher. The list leaves out further states, from +3.0 up.", "Without a U, the gap in r²SCAN of a compound with moments on an open d shell can be several times too narrow."]}}